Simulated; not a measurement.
{"formula": "ZrNiRhZn", "space_group": "I-4m2", "property": "Bader charges", "method": {"name": "r²SCAN, with Bader's analysis of the density", "program": "our DFT code", "known_error": "In our tests on over 100 crystals, our DFT code's and VASP's mean charges of an element differed by 0.01 e in the median, and by about 0.3 e at most, in perchlorates, where our DFT code's match a calculation with all the electrons."}, "notes": ["A Bader charge is not an oxidation state: in a salt it's usually smaller, and in an alloy it also counts how the atoms share the space.", "Our own script averages the atoms' charges, and gives any maximum of the density on a bond between two like atoms of a non-metal or metalloid to those atoms.", "Electrons between the atoms, as in an electride, count as an atom's unless the density has a maximum there."], "structure": {"cell": {"a": 4.084, "c": 7.03}, "sites": [["Zr", "2a", 0, 0, 0], ["Ni", "2c", 0, 0.5, 0.25], ["Rh", "2d", 0, 0.5, 0.75], ["Zn", "2b", 0, 0, 0.5]], "relaxed_in": "r²SCAN", "starting_structure": "a calculated one from the Alexandria database"}, "values": {"mean_charges_e": {"Zr": 1.62, "Ni": -0.55, "Rh": -1.12, "Zn": 0.04}, "mean_basin_volumes_Å3": {"Zr": 12.6, "Ni": 14.3, "Rh": 18.9, "Zn": 12.9}}, "ground_state": {"method": "r²SCAN", "program": "our DFT code", "energy_above_hull_meV_per_atom": 52, "magnetic_order": "none"}, "run_times": {"this_property": ["Our DFT code, r²SCAN single point with Bader charges (4 atoms, 3,888 k-points): 36 s on 4 vCPUs (AMD EPYC)."]}}